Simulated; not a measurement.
{"formula": "KTi2F7", "space_group": "P2/m", "property": "orbital make-up of the electronic states", "method": {"name": "r²SCAN+U (U = 1.4 eV on Ti), with Löwdin's projections of the states", "program": "our DFT code", "known_error": "In our tests on eleven compounds of Cr to Ni, VASP's U, which acts on other orbitals than our DFT code's, gave the d states 1 to 9 points more of the valence edge, in one made the lowest empty state another band's, and moved the d states' centre up by up to 0.4 eV and the anion's p down by up to 0.6 in the five where those were compared, while another choice of orbitals often changes a share by 10 to 60% of itself."}, "notes": ["Our DFT code projects the states on free atoms' orbitals, made orthogonal by Löwdin's method, and our own script averages over energy, so counts and shares are approximate.", "A shell's centre is the mean energy of the middle 80% of its filled states, over all its element's atoms, and its marks are the means around their 10% and 90% points. Its count includes its share of the bonds, so a formally empty shell has one too.", "What a shell has below the lowest energy that is counted, as in the 2s bands of N, O and F, is left out, so its count can be short.", "Energies are from the valence-band top, and states are counted down to −12 eV, or −17 for K 3p. A shell may have gaps between its marks, so its centre is a mean and needn't be a level. Weight in a distant band can pull a mark far out, and the centre too.", "The U lowers the filled states of the shell that it acts on and raises the empty ones, so these figures depend on its size.", "The shares of the highest filled and the lowest empty state are means over any states that are degenerate with them. Those within 0.3 eV can differ, since a flatter band nearby can outweigh that state.", "The rest of the states lies in shells that aren't named, such as most elements' outer s, or in no orbital, as between the atoms. Most metals' empty p shells aren't projected on, so their neighbours' counts and shares take in part of that weight.", "The remaining notes are on the crystal's structure and ground state.", "In our tests on five chlorides and bromides, the gap in r²SCAN with a U was up to 1.5 eV too narrow. We have tested no fluoride, whose gap may be several eV too narrow.", "r²SCAN+U can choose the wrong magnetic order, or give one to a crystal that really has none.", "A U can give moments to a compound with one d electron that really has none, as it does the metal SrVO₃, and VO₂, whose ions really pair.", "With a U, an order of the d orbitals can distort a crystal far more than it really does."], "caution": "The crystal's structure or ground state is in some doubt; see the notes after the results.", "values": {"filled_shells": {"K 3p": {"electrons_per_atom": 6.0, "centre_eV": -13.17, "lower_mark_eV": -13.2, "upper_mark_eV": -13.1}, "Ti 3d": {"electrons_per_atom": 1.9, "centre_eV": -3.56, "lower_mark_eV": -7.2, "upper_mark_eV": 0.0}, "F 2p": {"electrons_per_atom": 5.6, "centre_eV": -5.67, "lower_mark_eV": -7.2, "upper_mark_eV": -4.4}}, "shares_within_0.3_eV_of_the_valence_band_top_percent": {"Ti 3d": 86, "F 2p": 13, "the rest": 2}, "shares_within_0.3_eV_of_the_conduction_band_bottom_percent": {"Ti 3d": 91, "F 2p": 7, "the rest": 1}, "shares_of_the_highest_filled_state_percent": {"Ti 3d": 83, "F 2p": 16, "the rest": 2}, "shares_of_the_lowest_empty_state_percent": {"Ti 3d": 95, "F 2p": 4, "the rest": 1}}, "structure": {"cell": {"a": 6.02, "b": 4.002, "c": 6.183, "beta": 116.64}, "sites": [["K", "1a", 0, 0, 0], ["Ti", "2n", 0.3085, 0.5, 0.6955], ["F", "1h", 0.5, 0.5, 0.5], ["F", "2m", 0.2975, 0, 0.6996], ["F", "2n", 0.0339, 0.5, 0.3296], ["F", "2n", 0.3374, 0.5, 0.0549]], "relaxed_in": "r²SCAN+U (U = 1.4 eV on Ti)", "starting_structure": "a calculated one from the Materials Project"}, "ground_state": {"method": "r²SCAN+U", "program": "our DFT code", "energy_above_hull_meV_per_atom": 3, "magnetic_order": "antiferromagnetic"}, "notes_on_the_results": {"notes": ["The highest energy at which K 3p holds most of the states is −13.05 eV, and the next band begins 5.15 eV above that.", "The remaining notes are on the crystal's structure and ground state.", "The crystal's relaxation began in space group Cmmm with 10 atoms in the primitive cell, and didn't keep that symmetry.", "The electrons with a U may settle in several states, and this is the lowest that a search found in this cell."]}, "run_times": {"this_property": ["Our DFT code, r²SCAN+U single point with density of states (20 atoms, 80 k-points, 891-point k-mesh for the density of states, spin-polarised): 44 s on 16 vCPUs (AMD EPYC)."]}}